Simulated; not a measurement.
{"material": "PbSnO₃/BaTiO₃ on PbSnO₃(001)", "family": "junctions of perovskite oxides", "design": {"substrate": "PbSnO3", "face": "001", "first": "PbSnO3", "second": "BaTiO3"}, "junction": "PbSnO₃/BaTiO₃ on PbSnO₃(001)", "structure": "perovskite", "substrate": "PbSnO₃", "face": "(001)", "method": {"program": "dft", "version": "0.2.0 for most permittivities and relaxations of superlattices", "settings": "PAW at 520 eV. Each layer is relaxed in r²SCAN as a strained bulk crystal. Its band edges are those of a dielectric-dependent hybrid, which is PBE0 with its share of exact exchange set once to the inverse of the layer's electronic permittivity in r²SCAN. r²SCAN adds the shifts from a finer k-mesh and from spin–orbit coupling. The potentials at the atoms of an r²SCAN superlattice line up the two layers, whose middles are held while the interfaces relax, and the barriers are the mean of its two interfaces'."}, "check_against_measurements": {"summary": "The barrier for holes was compared with five measured junctions (Schafranek et al., 2011; Treske et al., 2015; Baniecki et al., 2017; Kim et al., 2019; Hoffmann et al., 2026), which are too few for a verdict. Two of the five are photoemission values that their authors think 0.3 and 0.4 eV too small, and two more junctions were left out since laboratories disagree. Its mean error was 0.58 eV in a value, more than the measured values' mean size of 0.34 eV, and 0.43 eV in a change between two junctions, which beats predicting no change (0.73 eV) only through one of the five. Two barriers calculated as 1.1 eV were measured as 0.16 and 0.30 eV, and one calculated as −0.54 eV as 0.15 eV. HSE06, which hadn't been chosen beforehand, did better on the same five, with 0.37 eV in a value and 0.16 eV in a change. The barrier for electrons did worse than predicting no change, with a mean error of 1.2 eV on six junctions, whose values were derived from valence offsets and gaps, or from tunnelling fits that their authors call underestimates (Kim et al., 2017 and 2019; Cho et al., 2021). Alloys and the gaps are unchecked.", "properties": {"barrier for holes": {"bar": "missed, with too few cases, an error in a change of 0.43 eV, against a bar of 0.35 and 0.73 for predicting no change, and an error in a value of 0.58 eV, against a bar of 0.17", "least_change_taken_as_resolved": "0.75 eV"}}, "failed": {"barrier for electrons": "an error in a change of 0.83 eV, against a bar of 0.13 and 0.27 for predicting no change"}}, "warnings": "An alloy is one small ordered cell, the interfaces are undoped, and the atoms don't vibrate. Whether a layer could be grown, or would relax its strain, separate or take another structure, is untested. Each bulk layer keeps a centre of inversion, so a ferroelectric is calculated unpolarised. The superlattice's free planes can polarise. In five junctions with a titanate, barring their moves in the plane changed the r²SCAN line-up by up to 0.05 eV. Relaxed in the DFT code's r²SCAN, eleven alloys' lattice constants lay from 0.1% below to 0.8% above the interpolated ones, so an alloy's strains can be out by that much. Two B cations in equal amounts are in rock-salt order, whose gap may be far from a random alloy's. The layers share an AO plane at one interface and a BO₂ plane at the other, and the barriers are the mean of the two. Those planes leave no charge even where the cations' valences differ, so any electron gas is left out.", "definitions": "The barrier for electrons is the second layer's conduction edge less the first's, and that for holes is the first's valence edge less the second's. Of the four methods, the last is the result, and the only one that the check against measurements speaks of. The substrate only sets the lattice in the plane. Strain is positive under tension, against a lattice that in an alloy is interpolated linearly between calculated ones.", "barriers_from_the_first_layer_into_the_second_eV": {"r²SCAN": {"electrons": -0.395, "holes": 0.247}, "HSE06": {"electrons": -0.188, "holes": 0.406}, "dielectric-dependent hybrid": {"electrons": -0.235, "holes": 0.283}, "that hybrid with spin–orbit coupling": {"electrons": -0.205, "holes": 0.266}}, "calculated_alignment": "staggered (type II)", "layers": [{"material": "PbSnO₃", "is_an_ordered_model_of_an_alloy": false, "strains_along_the_cell_vectors_in_the_plane_percent": [0.0, 0.0], "principal_strains_in_the_plane_percent": [0.0, 0.0], "strain_along_the_growth_percent": -0.24, "mean_bonds_A": {"Sn–O": 2.066}, "mean_B_O_B_angles_degrees": {"in the plane": 160.4, "across the plane": 159.3}, "electronic_permittivity_r2scan": 5.58, "share_of_exact_exchange": 0.179, "orbitals_of_the_edges_r2scan": {"valence": {"O 2p": 0.794, "Pb 6s": 0.194, "Pb 6p": 0.005}, "conduction": {"O 2s": 0.125, "O 2p": 0.263, "Sn 5s": 0.56, "Pb 6s": 0.045, "Pb 6p": 0.006}}, "gap_eV": {"r²SCAN": 2.191, "HSE06": 2.878, "dielectric-dependent hybrid": 3.022, "that hybrid with spin–orbit coupling": 3.003}, "structure_before_relaxing_A": {"symbols": ["O", "O", "O", "O", "O", "O", "O", "O", "O", "O", "O", "O", "Sn", "Sn", "Sn", "Sn", "Pb", "Pb", "Pb", "Pb"], "cell": [[5.759, 0.0, 0.0], [0.0, 5.759, 0.0], [0.0, 0.0, 8.144]], "positions": [[1.295775, 1.583725, -0.203611], [4.175275, 1.295775, 0.203611], [1.583725, 4.463225, -0.203611], [4.463225, 4.175275, 0.203611], [0.287934, 0.0, 2.036], [2.591566, 2.8795, 2.036], [1.295775, 1.583725, 4.275611], [4.175275, 1.295775, 3.868389], [1.583725, 4.463225, 4.275611], [4.463225, 4.175275, 3.868389], [-0.287934, 0.0, 6.108], [3.167434, 2.8795, 6.108], [0.0, 0.0, 0.0], [2.8795, 2.8795, 0.0], [0.0, 0.0, 4.072], [2.8795, 2.8795, 4.072], [2.8795, 0.0, 2.036], [0.0, 2.8795, 2.036], [2.8795, 0.0, 6.108], [0.0, 2.8795, 6.108]]}, "structure_after_relaxing_A": {"symbols": ["O", "O", "O", "O", "O", "O", "O", "O", "O", "O", "O", "O", "Sn", "Sn", "Sn", "Sn", "Pb", "Pb", "Pb", "Pb"], "cell": [[5.759, 0.0, 0.0], [0.0, 5.759, 0.0], [0.0, 0.0, 8.124748]], "positions": [[1.300225, 1.57681, 7.831419], [4.179725, 1.30269, 0.293329], [1.579275, 4.45631, 7.831419], [4.458775, 4.18219, 0.293329], [0.369822, 0.029134, 2.031187], [2.509678, 2.908634, 2.031187], [1.300225, 1.57681, 4.355703], [4.179725, 1.30269, 3.769045], [1.579275, 4.45631, 4.355703], [4.458775, 4.18219, 3.769045], [5.389178, -0.029134, 6.093561], [3.249322, 2.850366, 6.093561], [0.0, -0.0, 0.0], [2.8795, 2.8795, 0.0], [0.0, -0.0, 4.062374], [2.8795, 2.8795, 4.062374], [2.92934, -0.06949, 2.031187], [-0.04984, 2.81001, 2.031187], [2.82966, 0.06949, 6.093561], [0.04984, 2.94899, 6.093561]]}}, {"material": "BaTiO₃", "is_an_ordered_model_of_an_alloy": false, "strains_along_the_cell_vectors_in_the_plane_percent": [1.95, 1.95], "principal_strains_in_the_plane_percent": [1.95, 1.95], "strain_along_the_growth_percent": -1.32, "mean_bonds_A": {"Ti–O": 2.014}, "mean_B_O_B_angles_degrees": {"in the plane": 180.0, "across the plane": 180.0}, "electronic_permittivity_r2scan": 6.08, "share_of_exact_exchange": 0.164, "orbitals_of_the_edges_r2scan": {"valence": {"O 2p": 0.998}, "conduction": {"Ti 3d": 1.0}}, "gap_eV": {"r²SCAN": 2.044, "HSE06": 3.096, "dielectric-dependent hybrid": 3.07, "that hybrid with spin–orbit coupling": 3.064}, "structure_before_relaxing_A": {"symbols": ["O", "O", "O", "O", "O", "O", "O", "O", "O", "O", "O", "O", "Ti", "Ti", "Ti", "Ti", "Ba", "Ba", "Ba", "Ba"], "cell": [[5.759, 0.0, 0.0], [0.0, 5.759, 0.0], [0.0, 0.0, 7.896102]], "positions": [[1.295775, 1.583725, -0.197425], [4.175275, 1.295775, 0.197425], [1.583725, 4.463225, -0.197425], [4.463225, 4.175275, 0.197425], [0.287918, 0.0, 1.974026], [2.591582, 2.8795, 1.974026], [1.295775, 1.583725, 4.145476], [4.175275, 1.295775, 3.750626], [1.583725, 4.463225, 4.145476], [4.463225, 4.175275, 3.750626], [-0.287918, 0.0, 5.922077], [3.167418, 2.8795, 5.922077], [0.0, 0.0, 0.0], [2.8795, 2.8795, 0.0], [0.0, 0.0, 3.948051], [2.8795, 2.8795, 3.948051], [2.8795, 0.0, 1.974026], [0.0, 2.8795, 1.974026], [2.8795, 0.0, 5.922077], [0.0, 2.8795, 5.922077]]}, "structure_after_relaxing_A": {"symbols": ["O", "O", "O", "O", "O", "O", "O", "O", "O", "O", "O", "O", "Ti", "Ti", "Ti", "Ti", "Ba", "Ba", "Ba", "Ba"], "cell": [[5.759, 0.0, 0.0], [0.0, 5.759, 0.0], [0.0, 0.0, 7.88232]], "positions": [[1.439826, 1.439786, 7.882144], [4.319326, 1.439714, 0.000175], [1.439674, 4.319286, 7.882144], [4.319174, 4.319214, 0.000175], [0.000261, -2.7e-05, 1.97058], [2.879239, 2.879473, 1.97058], [1.439826, 1.439786, 3.941335], [4.319326, 1.439714, 3.940984], [1.439674, 4.319286, 3.941335], [4.319174, 4.319214, 3.940984], [5.758739, 2.7e-05, 5.91174], [2.879761, 2.879527, 5.91174], [-0.0, 0.0, 0.0], [2.8795, 2.8795, 0.0], [-0.0, 0.0, 3.94116], [2.8795, 2.8795, 3.94116], [2.879499, -5e-06, 1.97058], [1e-06, 2.879495, 1.97058], [2.879501, 5e-06, 5.91174], [-1e-06, 2.879505, 5.91174]]}}], "superlattice": {"thicknesses_A": {"BaTiO₃": 21.7, "PbSnO₃": 26.4}, "atoms_held": [1, 3, 6, 8, 11, 14, 17, 20, 23, 26, 29, 31, 34, 36, 39, 42, 45, 48, 51, 53, 56, 59, 63, 66, 70, 73, 76, 79, 82, 85, 89, 92, 95, 98, 102, 105, 108, 111, 115, 118], "structure_before_relaxing_A": {"symbols": ["O", "O", "O", "O", "O", "O", "O", "O", "O", "O", "O", "O", "O", "O", "O", "O", "O", "O", "O", "O", "O", "O", "O", "O", "O", "O", "O", "O", "O", "O", "O", "O", "O", "Ti", "Ti", "Ti", "Ti", "Ti", "Ti", "Ti", "Ti", "Ti", "Ti", "Ti", "Ba", "Ba", "Ba", "Ba", "Ba", "Ba", "Ba", "Ba", "Ba", "Ba", "Ba", "O", "O", "O", "O", "O", "O", "O", "O", "O", "O", "O", "O", "O", "O", "O", "O", "O", "O", "O", "O", "O", "O", "O", "O", "O", "O", "O", "O", "O", "O", "O", "O", "O", "O", "O", "O", "O", "O", "O", "Sn", "Sn", "Sn", "Sn", "Sn", "Sn", "Sn", "Sn", "Sn", "Sn", "Sn", "Sn", "Sn", "Pb", "Pb", "Pb", "Pb", "Pb", "Pb", "Pb", "Pb", "Pb", "Pb", "Pb", "Pb", "Pb"], "cell": [[5.759, 0.0, 0.0], [0.0, 5.759, 0.0], [0.0, 0.0, 48.081811]], "positions": [[1.439826, 1.439786, 48.081635], [1.439826, 1.439786, 7.882144], [1.439826, 1.439786, 15.764464], [4.319326, 1.439714, 7.882495], [4.319326, 1.439714, 15.764815], [1.439674, 4.319286, 48.081635], [1.439674, 4.319286, 7.882144], [1.439674, 4.319286, 15.764464], [4.319174, 4.319214, 7.882495], [4.319174, 4.319214, 15.764815], [0.000261, 5.758973, 1.97058], [0.000261, 5.758973, 9.8529], [0.000261, 5.758973, 17.73522], [2.879239, 2.879473, 1.97058], [2.879239, 2.879473, 9.8529], [2.879239, 2.879473, 17.73522], [1.439826, 1.439786, 3.941335], [1.439826, 1.439786, 11.823655], [1.439826, 1.439786, 19.705975], [4.319326, 1.439714, 3.940984], [4.319326, 1.439714, 11.823304], [4.319326, 1.439714, 19.705624], [1.439674, 4.319286, 3.941335], [1.439674, 4.319286, 11.823655], [1.439674, 4.319286, 19.705975], [4.319174, 4.319214, 3.940984], [4.319174, 4.319214, 11.823304], [4.319174, 4.319214, 19.705624], [5.758739, 2.7e-05, 5.91174], [5.758739, 2.7e-05, 13.79406], [2.879761, 2.879527, 5.91174], [2.879761, 2.879527, 13.79406], [2.879761, 2.879527, 21.67638], [0.0, 0.0, 0.0], [0.0, 0.0, 7.88232], [0.0, 0.0, 15.76464], [2.8795, 2.8795, 7.88232], [2.8795, 2.8795, 15.76464], [0.0, 0.0, 3.94116], [0.0, 0.0, 11.82348], [0.0, 0.0, 19.7058], [2.8795, 2.8795, 3.94116], [2.8795, 2.8795, 11.82348], [2.8795, 2.8795, 19.7058], [2.879499, 5.758995, 1.97058], [2.879499, 5.758995, 9.8529], [2.879499, 5.758995, 17.73522], [1e-06, 2.879495, 1.97058], [1e-06, 2.879495, 9.8529], [1e-06, 2.879495, 17.73522], [2.879501, 5e-06, 5.91174], [2.879501, 5e-06, 13.79406], [5.758999, 2.879505, 5.91174], [5.758999, 2.879505, 13.79406], [5.758999, 2.879505, 21.67638], [1.300225, 1.57681, 23.414238], [1.300225, 1.57681, 31.538986], [1.300225, 1.57681, 39.663734], [4.179725, 1.30269, 24.000896], [4.179725, 1.30269, 32.125644], [4.179725, 1.30269, 40.250392], [4.179725, 1.30269, 0.293329], [1.579275, 4.45631, 23.414238], [1.579275, 4.45631, 31.538986], [1.579275, 4.45631, 39.663734], [4.458775, 4.18219, 24.000896], [4.458775, 4.18219, 32.125644], [4.458775, 4.18219, 40.250392], [4.458775, 4.18219, 0.293329], [0.369822, 0.029134, 25.738754], [0.369822, 0.029134, 33.863502], [0.369822, 0.029134, 41.98825], [2.509678, 2.908634, 25.738754], [2.509678, 2.908634, 33.863502], [2.509678, 2.908634, 41.98825], [1.300225, 1.57681, 28.06327], [1.300225, 1.57681, 36.188018], [1.300225, 1.57681, 44.312766], [4.179725, 1.30269, 27.476612], [4.179725, 1.30269, 35.60136], [4.179725, 1.30269, 43.726108], [1.579275, 4.45631, 28.06327], [1.579275, 4.45631, 36.188018], [1.579275, 4.45631, 44.312766], [4.458775, 4.18219, 27.476612], [4.458775, 4.18219, 35.60136], [4.458775, 4.18219, 43.726108], [5.389178, 5.729866, 21.67638], [5.389178, 5.729866, 29.801128], [5.389178, 5.729866, 37.925876], [5.389178, 5.729866, 46.050624], [3.249322, 2.850366, 29.801128], [3.249322, 2.850366, 37.925876], [3.249322, 2.850366, 46.050624], [0.0, 0.0, 23.707567], [0.0, 0.0, 31.832315], [0.0, 0.0, 39.957063], [2.8795, 2.8795, 23.707567], [2.8795, 2.8795, 31.832315], [2.8795, 2.8795, 39.957063], [2.8795, 2.8795, -0.0], [0.0, 0.0, 27.769941], [0.0, 0.0, 35.894689], [0.0, 0.0, 44.019437], [2.8795, 2.8795, 27.769941], [2.8795, 2.8795, 35.894689], [2.8795, 2.8795, 44.019437], [2.92934, 5.68951, 25.738754], [2.92934, 5.68951, 33.863502], [2.92934, 5.68951, 41.98825], [5.70916, 2.81001, 25.738754], [5.70916, 2.81001, 33.863502], [5.70916, 2.81001, 41.98825], [2.82966, 0.06949, 21.67638], [2.82966, 0.06949, 29.801128], [2.82966, 0.06949, 37.925876], [2.82966, 0.06949, 46.050624], [0.04984, 2.94899, 29.801128], [0.04984, 2.94899, 37.925876], [0.04984, 2.94899, 46.050624]]}, "structure_after_relaxing_A": {"symbols": ["O", "O", "O", "O", "O", "O", "O", "O", "O", "O", "O", "O", "O", "O", "O", "O", "O", "O", "O", "O", "O", "O", "O", "O", "O", "O", "O", "O", "O", "O", "O", "O", "O", "Ti", "Ti", "Ti", "Ti", "Ti", "Ti", "Ti", "Ti", "Ti", "Ti", "Ti", "Ba", "Ba", "Ba", "Ba", "Ba", "Ba", "Ba", "Ba", "Ba", "Ba", "Ba", "O", "O", "O", "O", "O", "O", "O", "O", "O", "O", "O", "O", "O", "O", "O", "O", "O", "O", "O", "O", "O", "O", "O", "O", "O", "O", "O", "O", "O", "O", "O", "O", "O", "O", "O", "O", "O", "O", "O", "Sn", "Sn", "Sn", "Sn", "Sn", "Sn", "Sn", "Sn", "Sn", "Sn", "Sn", "Sn", "Sn", "Pb", "Pb", "Pb", "Pb", "Pb", "Pb", "Pb", "Pb", "Pb", "Pb", "Pb", "Pb", "Pb"], "cell": [[5.759, 0.0, 0.0], [0.0, 5.759, 0.0], [0.0, 0.0, 48.081811]], "positions": [[1.437319, 1.390317, 47.959482], [1.439826, 1.439786, 7.882144], [1.368885, 1.394476, 15.76746], [4.319326, 1.439714, 7.882495], [4.250048, 1.483149, 15.776547], [1.463273, 4.359781, 47.953525], [1.439674, 4.319286, 7.882144], [1.370596, 4.361001, 15.762251], [4.319174, 4.319214, 7.882495], [4.25145, 4.276152, 15.772596], [0.047127, 5.736969, 1.962696], [0.000261, 5.758973, 9.8529], [-0.03561, 5.74746, 17.742425], [2.851772, 2.835598, 2.004235], [2.879239, 2.879473, 9.8529], [2.81088, 2.884704, 17.73212], [1.400456, 1.370409, 3.960503], [1.439826, 1.439786, 11.823655], [1.369212, 1.387638, 19.714509], [4.368426, 1.369521, 3.934054], [4.319326, 1.439714, 11.823304], [4.251934, 1.480594, 19.657379], [1.48649, 4.252085, 3.958816], [1.439674, 4.319286, 11.823655], [1.364454, 4.349215, 19.732285], [4.280478, 4.250531, 3.935651], [4.319174, 4.319214, 11.823304], [4.239373, 4.276481, 19.684728], [5.755118, -0.025295, 5.926757], [5.758739, 2.7e-05, 13.79406], [2.887346, 2.854044, 5.921607], [2.879761, 2.879527, 13.79406], [2.929977, 2.766341, 21.650205], [-0.090483, 0.039864, -0.043308], [0.0, 0.0, 7.88232], [0.152951, -0.002787, 15.76744], [2.8795, 2.8795, 7.88232], [3.029606, 2.880755, 15.772053], [0.004062, 0.155319, 3.930095], [0.0, 0.0, 11.82348], [0.164245, 0.002408, 19.698322], [2.881231, 3.033265, 3.954696], [2.8795, 2.8795, 11.82348], [3.034138, 2.893952, 19.700541], [2.856422, 5.78442, 1.966564], [2.879499, 5.758995, 9.8529], [2.941835, 5.761391, 17.740783], [0.015881, 2.925698, 1.970186], [1e-06, 2.879495, 9.8529], [0.059839, 2.877418, 17.73031], [2.882131, 0.030888, 5.933518], [2.879501, 5e-06, 13.79406], [5.759882, 2.909152, 5.933785], [5.758999, 2.879505, 13.79406], [5.808122, 2.907028, 21.654672], [1.256209, 1.611309, 23.67832], [1.300225, 1.57681, 31.538986], [1.287301, 1.58594, 39.675975], [4.120112, 1.228418, 23.801086], [4.179725, 1.30269, 32.125644], [4.160702, 1.284031, 40.237558], [4.385205, 1.406633, 0.038204], [1.639853, 4.507811, 23.503856], [1.579275, 4.45631, 31.538986], [1.59686, 4.473083, 39.683351], [4.510245, 4.119002, 23.847294], [4.458775, 4.18219, 32.125644], [4.482882, 4.154389, 40.236107], [4.398551, 4.334862, 0.044171], [0.302423, -0.174164, 25.75279], [0.369822, 0.029134, 33.863502], [0.355906, 0.02507, 41.981021], [2.587633, 3.041228, 25.753868], [2.509678, 2.908634, 33.863502], [2.533835, 2.895787, 41.978533], [1.260188, 1.617773, 27.977756], [1.300225, 1.57681, 36.188018], [1.297626, 1.570422, 44.284759], [4.129465, 1.256174, 27.510247], [4.179725, 1.30269, 35.60136], [4.159782, 1.272641, 43.754388], [1.61197, 4.491642, 28.041615], [1.579275, 4.45631, 36.188018], [1.621586, 4.489754, 44.220229], [4.514389, 4.127193, 27.576184], [4.458775, 4.18219, 35.60136], [4.53049, 4.107518, 43.827384], [5.539366, 5.775413, 21.644341], [5.396619, 5.723958, 29.809011], [5.389178, 5.729866, 37.925876], [5.679924, 5.661182, 46.081007], [3.2413, 2.829781, 29.810131], [3.249322, 2.850366, 37.925876], [3.191775, 2.883036, 46.019842], [0.024381, -0.002098, 23.712561], [0.0, 0.0, 31.832315], [-0.011548, -0.001689, 39.952146], [2.868063, 2.87243, 23.715644], [2.8795, 2.8795, 31.832315], [2.883644, 2.87756, 39.949463], [2.881714, 2.884438, -0.054986], [-0.021322, 0.015419, 27.782849], [0.0, 0.0, 35.894689], [-0.015493, 0.007498, 44.01299], [2.895351, 2.875293, 27.785802], [2.8795, 2.8795, 35.894689], [2.862646, 2.865304, 44.00329], [2.830007, 5.637891, 25.701152], [2.92934, 5.68951, 33.863502], [2.869925, 5.694352, 41.994836], [5.767088, 2.941363, 25.757681], [5.70916, 2.81001, 33.863502], [5.709768, 2.808438, 41.988744], [3.051077, 0.124607, 21.633457], [2.837699, 0.080945, 29.800703], [2.82966, 0.06949, 37.925876], [2.603146, 0.033449, 46.094964], [0.03558, 2.980343, 29.792083], [0.04984, 2.94899, 37.925876], [-0.084296, 3.061684, 46.06927]]}}, "run_times": ["r²SCAN relaxation of a strained layer in the DFT code, 4 runs (20 atoms): 34 to 63 s each on 16 vCPUs (AMD EPYC).", "r²SCAN bands and permittivity of a strained layer in the DFT code, 2 runs (20 atoms): 60 to 135 s each on 16 vCPUs (AMD EPYC).", "r²SCAN, HSE06, dielectric-dependent hybrid and spin–orbit levels of a strained layer in the DFT code, 2 runs (20 atoms): 134 to 162 s each on 16 vCPUs (AMD EPYC).", "r²SCAN relaxation of the superlattice (120 atoms): 419 s on 16 vCPUs (Intel Xeon)."]}